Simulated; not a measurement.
{"material": "amorphous Dy₀.₆Al₀.₄O₁.₅ on InP", "family": "amorphous insulators on silicon, germanium and other cubic channels", "design": {"channel": "InP", "host": "Dy", "guest": "Al", "share": 0.4, "nitrogen": 0}, "what": "one periodic stack of amorphous Dy₀.₆Al₀.₄O₁.₅ and InP(001), with two interfaces", "formula": "Al24Dy36In48O102P40", "method": "A stack is periodic, with two abrupt interfaces on InP(001), and has no native oxide, interlayer, hydrogen or fixed charge. Both of the channel's faces end in In. The insulator has just enough extra anions to take the electrons of the faces' cut bonds. The insulator was melted and quenched between the faces by the learned potential PET-MAD, with every mass set to 25 u, under restraints that keep the channel whole, its back bonds free of anions, the anions apart and the film unpolarised. Then r²SCAN relaxed it for up to about eight steps at one k-point, with the channel's inner planes held, and lined up the two sides by the potentials at their atoms. The insulator's edges are medians over 6 cells of the glass alone, which PET-MAD quenched and r²SCAN relaxed. They are from PBE0 with 1/ε∞ of exact exchange, in one snapshot of PET-MAD's zero-point and 300 K vibrations. The channel's edges are HSE06's at r²SCAN's lattice, with the valence edge raised as spin–orbit coupling raises r²SCAN's. The code is our DFT code, but for the channel's lattice and spin–orbit shift and the glass's ε∞, which are VASP's.", "check_against_measurements": {"summary": "This method failed its check, against internal photoemission from one group on 12 channels and photoemission from seven groups on silicon. Between channels, a change in the insulator's conduction edge over the channel's valence edge was 0.68 eV off (root mean square), where 0.5 was allowed and predicting no change gives 0.70. A change of insulator was 0.69 eV off for electrons, against 0.64, and 0.87 for holes, against 0.92. Without silica, both were about twice as far off as predicting no change. Against internal photoemission, the conduction edges of insulators other than silica lay 0.5 eV too low on silicon, on average, and 0.5 eV too high on germanium. Barriers for holes were 0.7 eV too high on average, and Al₂O₃'s and HfO₂'s on silicon 0.9 to 2.3 eV too high. Nine of the alloy channels weren't compared, SiGe among them. The channel's gap, which the barrier for electrons subtracts, is unchecked, as are the density, the permittivity and the bonds.", "properties": {}}, "known_limit": "Where our DFT code holds a lanthanide's 4f shell in the core, it uses pslibrary's PAW files with an added f projector. That projector was set by agreement with VASP, so a repeat in VASP isn't wholly independent.", "caveats": ["The potential feels no long-range field, and it sets where the ions near the interface end up, and so the interface's dipole. Melting eight pairs again in r²SCAN moved their mean barriers by up to 0.7 eV, and the standard errors leave that out.", "A stack has a gap if r²SCAN gives it over 0.3 eV at its one k-point. The others are averaged in, and the mean is unsound if they are the majority.", "The learned potential treated Dy as Y. DFT has Dy with its 4f shell in the core, so the edges leave out any 4f levels.", "By our own rule, a cell is partly crystallised if its cations' strongest Bragg peak is over half a perfect crystal's. Glassy ones have 0.15 to 0.4 of it, and some lie between.", "The hybrid's gaps of these glasses can miss those of real films by about 2 eV either way. Silica's is 9.9 eV against a measured 8.9 (Afanas'ev and Stesmans, 2000)."], "this_stack": {"electron_barrier_ev": 2.554, "hole_barrier_ev": 2.377, "r2scan_gap_at_one_k_point_ev": 1.598}, "mean_of_all_stacks": {"electron_barrier_ev": 2.722, "hole_barrier_ev": 2.208, "percent_with_a_gap": 100.0}, "partly_crystallised": false, "strongest_bragg_peak_of_the_cations": 0.256, "mean_atom_of_the_channel_faces": {"bonds_to_insulator_anions": 2.375, "bonds_to_insulator_cations": 0.188, "bonds_along_the_face": 0.0, "share_with_under_four_bonds": 0.062}, "largest_force_left_ev_angstrom": 0.077, "quench_ps": 13.8, "structure_from_learned_potential": {"lattice_angstrom": [[11.81, 0.0, 0.0], [0.0, 11.81, 0.0], [0.0, 0.0, 32.829]], "sites_fractional": [["In", 0.9982, 0.9971, 0.4399], ["In", 0.2062, 0.2186, 0.4385], ["In", 0.0187, 0.5353, 0.4523], ["In", 0.2748, 0.752, 0.4562], ["In", 0.4863, 0.005, 0.4524], ["In", 0.7516, 0.2156, 0.4561], ["In", 0.5245, 0.5148, 0.4424], ["In", 0.7639, 0.7672, 0.4439], ["P", 0.1171, 0.3871, 0.4065], ["P", 0.3719, 0.1282, 0.4043], ["P", 0.1394, 0.8675, 0.4069], ["P", 0.377, 0.6247, 0.4048], ["P", 0.6389, 0.3639, 0.4075], ["P", 0.8702, 0.1238, 0.4], ["P", 0.6162, 0.8814, 0.4047], ["P", 0.8802, 0.6275, 0.4039], ["In", 0.9962, 0.2531, 0.3593], ["In", 0.2498, 0.9968, 0.3589], ["In", 0.0061, 0.7539, 0.3595], ["In", 0.2511, 0.5007, 0.3598], ["In", 0.5048, 0.2551, 0.3602], ["In", 0.7447, 0.9965, 0.3588], ["In", 0.5015, 0.7517, 0.3597], ["In", 0.7516, 0.497, 0.3604], ["P", 0.125, 0.125, 0.3148], ["P", 0.375, 0.375, 0.3148], ["P", 0.125, 0.625, 0.3148], ["P", 0.375, 0.875, 0.3148], ["P", 0.625, 0.125, 0.3148], ["P", 0.875, 0.375, 0.3148], ["P", 0.625, 0.625, 0.3148], ["P", 0.875, 0.875, 0.3148], ["In", 0.0, 0.0, 0.2698], ["In", 0.25, 0.25, 0.2698], ["In", 0.0, 0.5, 0.2698], ["In", 0.25, 0.75, 0.2698], ["In", 0.5, 0.0, 0.2698], ["In", 0.75, 0.25, 0.2698], ["In", 0.5, 0.5, 0.2698], ["In", 0.75, 0.75, 0.2698], ["P", 0.125, 0.375, 0.2248], ["P", 0.375, 0.125, 0.2248], ["P", 0.125, 0.875, 0.2248], ["P", 0.375, 0.625, 0.2248], ["P", 0.625, 0.375, 0.2248], ["P", 0.875, 0.125, 0.2248], ["P", 0.625, 0.875, 0.2248], ["P", 0.875, 0.625, 0.2248], ["In", 0.0, 0.25, 0.1799], ["In", 0.25, 0.0, 0.1799], ["In", 0.0, 0.75, 0.1799], ["In", 0.25, 0.5, 0.1799], ["In", 0.5, 0.25, 0.1799], ["In", 0.75, 0.0, 0.1799], ["In", 0.5, 0.75, 0.1799], ["In", 0.75, 0.5, 0.1799], ["P", 0.125, 0.125, 0.1349], ["P", 0.375, 0.375, 0.1349], ["P", 0.125, 0.625, 0.1349], ["P", 0.375, 0.875, 0.1349], ["P", 0.625, 0.125, 0.1349], ["P", 0.875, 0.375, 0.1349], ["P", 0.625, 0.625, 0.1349], ["P", 0.875, 0.875, 0.1349], ["In", 0.0019, 0.0, 0.0875], ["In", 0.2444, 0.2524, 0.0869], ["In", 0.0122, 0.4897, 0.0894], ["In", 0.2497, 0.7465, 0.0906], ["In", 0.4959, 0.009, 0.0906], ["In", 0.7428, 0.2593, 0.0869], ["In", 0.5069, 0.4934, 0.0877], ["In", 0.7562, 0.7467, 0.0918], ["P", 0.1221, 0.3728, 0.0342], ["P", 0.3697, 0.1247, 0.0418], ["P", 0.1115, 0.8512, 0.0452], ["P", 0.3776, 0.6239, 0.0445], ["P", 0.6179, 0.3737, 0.0364], ["P", 0.8838, 0.1444, 0.0436], ["P", 0.6409, 0.8922, 0.0503], ["P", 0.8863, 0.6211, 0.05], ["In", 0.9709, 0.2601, 0.9831], ["In", 0.2644, 0.956, 0.0117], ["In", 0.9626, 0.7379, 0.9906], ["In", 0.2633, 0.4978, 0.9943], ["In", 0.4505, 0.2525, 0.9826], ["In", 0.7644, 0.0098, 0.0029], ["In", 0.5175, 0.7624, 0.0135], ["In", 0.7779, 0.494, 0.0021], ["O", 0.3331, 0.6662, 0.5193], ["Dy", 0.1343, 0.6511, 0.8872], ["O", 0.2857, 0.1213, 0.7938], ["Al", 0.8631, 0.9661, 0.7421], ["O", 0.8192, 0.228, 0.7863], ["Dy", 0.584, 0.5648, 0.7361], ["O", 0.2369, 0.6928, 0.6524], ["O", 0.5757, 0.0503, 0.6629], ["O", 0.8632, 0.0863, 0.5436], ["O", 0.9599, 0.0698, 0.7608], ["O", 0.0211, 0.1775, 0.9316], ["O", 0.4385, 0.0954, 0.5118], ["O", 0.1475, 0.021, 0.5486], ["O", 0.7215, 0.9838, 0.7607], ["Dy", 0.6233, 0.9246, 0.6109], ["O", 0.7392, 0.4719, 0.517], ["Dy", 0.8927, 0.1923, 0.847], ["Al", 0.8746, 0.3985, 0.5184], ["O", 0.8901, 0.895, 0.985], ["O", 0.1797, 0.5168, 0.834], ["Dy", 0.9348, 0.6575, 0.5585], ["Al", 0.6155, 0.3893, 0.5272], ["O", 0.5811, 0.6265, 0.5476], ["O", 0.2017, 0.8275, 0.5939], ["Dy", 0.4092, 0.5071, 0.5542], ["O", 0.7773, 0.1566, 0.7104], ["Dy", 0.3498, 0.4209, 0.8968], ["Dy", 0.3357, 0.5183, 0.6638], ["Dy", 0.492, 0.7825, 0.5275], ["O", 0.0765, 0.7671, 0.8336], ["Dy", 0.6957, 0.802, 0.773], ["O", 0.4877, 0.0067, 0.8106], ["O", 0.095, 0.1258, 0.4718], ["O", 0.8502, 0.0006, 0.8563], ["O", 0.8639, 0.3879, 0.9607], ["O", 0.3563, 0.1813, 0.93], ["Dy", 0.8154, 0.4214, 0.7797], ["Dy", 0.1798, 0.1256, 0.9032], ["Dy", 0.3282, 0.0166, 0.5576], ["O", 0.8901, 0.8403, 0.773], ["Al", 0.1671, 0.8759, 0.9205], ["O", 0.2677, 0.7896, 0.8957], ["O", 0.6392, 0.8921, 0.5444], ["Dy", 0.9092, 0.9435, 0.9215], ["Al", 0.7172, 0.6955, 0.9332], ["O", 0.7982, 0.6233, 0.6036], ["Al", 0.8874, 0.9634, 0.6417], ["O", 0.6238, 0.6515, 0.4664], ["O", 0.7628, 0.8244, 0.9113], ["O", 0.8932, 0.297, 0.4808], ["O", 0.3971, 0.8594, 0.9802], ["O", 0.6432, 0.0756, 0.4761], ["O", 0.0341, 0.1829, 0.695], ["O", 0.5897, 0.121, 0.5767], ["O", 0.1377, 0.6472, 0.4786], ["O", 0.3418, 0.111, 0.6149], ["O", 0.2243, 0.985, 0.9504], ["Al", 0.8532, 0.7185, 0.6424], ["O", 0.9935, 0.7198, 0.6237], ["O", 0.7872, 0.0726, 0.6288], ["O", 0.5018, 0.3365, 0.8801], ["Dy", 0.3916, 0.0417, 0.679], ["O", 0.0627, 0.7757, 0.9377], ["Dy", 0.1043, 0.3541, 0.7138], ["O", 0.4654, 0.31, 0.6773], ["O", 0.3863, 0.4045, 0.9634], ["Dy", 0.16, 0.4052, 0.592], ["O", 0.5788, 0.502, 0.6691], ["Dy", 0.0107, 0.9432, 0.8232], ["Dy", 0.5912, 0.5909, 0.8418], ["Dy", 0.4328, 0.1637, 0.8548], ["O", 0.4596, 0.1651, 0.7399], ["O", 0.3081, 0.7386, 0.801], ["Dy", 0.4742, 0.2562, 0.6127], ["Al", 0.609, 0.3615, 0.6834], ["O", 0.984, 0.8342, 0.549], ["O", 0.5013, 0.4374, 0.4986], ["O", 0.1258, 0.6092, 0.5723], ["Al", 0.6326, 0.3165, 0.8566], ["O", 0.3101, 0.415, 0.7292], ["Dy", 0.4321, 0.0056, 0.9344], ["Dy", 0.944, 0.6763, 0.7469], ["O", 0.7783, 0.0638, 0.9418], ["O", 0.9687, 0.5126, 0.5127], ["O", 0.8981, 0.9373, 0.6925], ["Dy", 0.3036, 0.5566, 0.7811], ["Dy", 0.1462, 0.0773, 0.7404], ["Al", 0.7007, 0.1317, 0.6669], ["O", 0.1445, 0.9068, 0.7711], ["Dy", 0.7672, 0.2072, 0.5818], ["O", 0.7333, 0.6092, 0.7738], ["O", 0.1434, 0.6842, 0.7476], ["O", 0.9252, 0.352, 0.7294], ["O", 0.9411, 0.3677, 0.843], ["Al", 0.5011, 0.7578, 0.6843], ["O", 0.8302, 0.6298, 0.96], ["Al", 0.9055, 0.2031, 0.735], ["Dy", 0.395, 0.8626, 0.8431], ["O", 0.2382, 0.4555, 0.5315], ["Al", 0.082, 0.9131, 0.5768], ["O", 0.9711, 0.5292, 0.7851], ["O", 0.7065, 0.4333, 0.8382], ["Al", 0.692, 0.6148, 0.5123], ["Dy", 0.8352, 0.4646, 0.8973], ["Dy", 0.6523, 0.1575, 0.7647], ["Dy", 0.4127, 0.7018, 0.9285], ["Al", 0.3717, 0.2792, 0.7184], ["Dy", 0.8213, 0.9098, 0.5291], ["Al", 0.1845, 0.216, 0.816], ["O", 0.396, 0.8502, 0.6624], ["O", 0.2645, 0.1938, 0.6965], ["O", 0.4078, 0.634, 0.6073], ["O", 0.7349, 0.2557, 0.8912], ["O", 0.4979, 0.8522, 0.8985], ["Dy", 0.6626, 0.9193, 0.8692], ["Dy", 0.2498, 0.8151, 0.71], ["Al", 0.5815, 0.1228, 0.5228], ["O", 0.5762, 0.0741, 0.8913], ["Dy", 0.6192, 0.594, 0.6137], ["O", 0.3646, 0.9505, 0.7366], ["Dy", 0.0218, 0.171, 0.5341], ["O", 0.5671, 0.3991, 0.5774], ["Dy", 0.1381, 0.1211, 0.6423], ["O", 0.5996, 0.7826, 0.8281], ["O", 0.2503, 0.5691, 0.9349], ["O", 0.8677, 0.9024, 0.4655], ["Al", 0.3457, 0.7751, 0.6165], ["O", 0.0744, 0.1336, 0.8386], ["O", 0.5885, 0.2206, 0.8201], ["O", 0.3896, 0.8738, 0.4808], ["O", 0.1143, 0.2328, 0.5881], ["O", 0.702, 0.5929, 0.8951], ["O", 0.9001, 0.3236, 0.5632], ["O", 0.1608, 0.4484, 0.6566], ["O", 0.5861, 0.6932, 0.9605], ["O", 0.4797, 0.5392, 0.789], ["O", 0.5793, 0.1441, 0.9668], ["O", 0.0778, 0.957, 0.889], ["O", 0.408, 0.6507, 0.7057], ["Al", 0.1987, 0.5965, 0.5241], ["O", 0.345, 0.3956, 0.605], ["O", 0.133, 0.2679, 0.7704], ["O", 0.8524, 0.6738, 0.6922], ["Al", 0.6693, 0.1508, 0.9242], ["O", 0.8048, 0.8526, 0.6198], ["O", 0.4352, 0.5836, 0.879], ["Al", 0.4014, 0.0535, 0.7716], ["O", 0.4241, 0.8676, 0.581], ["O", 0.6667, 0.2683, 0.6453], ["Al", 0.1659, 0.7705, 0.7921], ["O", 0.5939, 0.7555, 0.7244], ["O", 0.8018, 0.7126, 0.5123], ["O", 0.5904, 0.7581, 0.6406], ["O", 0.6657, 0.2529, 0.5189], ["Al", 0.1335, 0.7029, 0.6153], ["O", 0.982, 0.558, 0.8772], ["O", 0.0163, 0.9915, 0.6164], ["O", 0.2609, 0.2707, 0.8581], ["O", 0.1967, 0.978, 0.6823], ["O", 0.6542, 0.3749, 0.7337], ["Al", 0.0291, 0.4866, 0.832], ["O", 0.3313, 0.0148, 0.8753]]}, "structure_after_r2scan": {"lattice_angstrom": [[11.81, 0.0, 0.0], [0.0, 11.81, 0.0], [0.0, 0.0, 32.829]], "sites_fractional": [["In", 0.9938, 0.9905, 0.4415], ["In", 0.2007, 0.2115, 0.4408], ["In", 0.0106, 0.5287, 0.454], ["In", 0.2675, 0.7432, 0.4577], ["In", 0.4786, 0.9977, 0.4544], ["In", 0.7449, 0.2042, 0.4593], ["In", 0.5178, 0.5071, 0.4431], ["In", 0.7569, 0.76, 0.4457], ["P", 0.1141, 0.3822, 0.4081], ["P", 0.3684, 0.125, 0.4058], ["P", 0.1369, 0.864, 0.4079], ["P", 0.3725, 0.6206, 0.4054], ["P", 0.6374, 0.3577, 0.4091], ["P", 0.867, 0.1202, 0.4019], ["P", 0.6124, 0.8778, 0.4061], ["P", 0.8763, 0.6244, 0.4047], ["In", 0.9933, 0.2501, 0.3601], ["In", 0.2476, 0.9946, 0.3595], ["In", 0.0032, 0.7511, 0.3602], ["In", 0.2472, 0.4968, 0.3602], ["In", 0.502, 0.2522, 0.3608], ["In", 0.7417, 0.9934, 0.3595], ["In", 0.4985, 0.7484, 0.3603], ["In", 0.7482, 0.4934, 0.361], ["P", 0.125, 0.125, 0.3148], ["P", 0.375, 0.375, 0.3148], ["P", 0.125, 0.625, 0.3148], ["P", 0.375, 0.875, 0.3148], ["P", 0.625, 0.125, 0.3148], ["P", 0.875, 0.375, 0.3148], ["P", 0.625, 0.625, 0.3148], ["P", 0.875, 0.875, 0.3148], ["In", 0.0, 0.0, 0.2698], ["In", 0.25, 0.25, 0.2698], ["In", 0.0, 0.5, 0.2698], ["In", 0.25, 0.75, 0.2698], ["In", 0.5, 0.0, 0.2698], ["In", 0.75, 0.25, 0.2698], ["In", 0.5, 0.5, 0.2698], ["In", 0.75, 0.75, 0.2698], ["P", 0.125, 0.375, 0.2248], ["P", 0.375, 0.125, 0.2248], ["P", 0.125, 0.875, 0.2248], ["P", 0.375, 0.625, 0.2248], ["P", 0.625, 0.375, 0.2248], ["P", 0.875, 0.125, 0.2248], ["P", 0.625, 0.875, 0.2248], ["P", 0.875, 0.625, 0.2248], ["In", 0.0, 0.25, 0.1799], ["In", 0.25, 0.0, 0.1799], ["In", 0.0, 0.75, 0.1799], ["In", 0.25, 0.5, 0.1799], ["In", 0.5, 0.25, 0.1799], ["In", 0.75, 0.0, 0.1799], ["In", 0.5, 0.75, 0.1799], ["In", 0.75, 0.5, 0.1799], ["P", 0.125, 0.125, 0.1349], ["P", 0.375, 0.375, 0.1349], ["P", 0.125, 0.625, 0.1349], ["P", 0.375, 0.875, 0.1349], ["P", 0.625, 0.125, 0.1349], ["P", 0.875, 0.375, 0.1349], ["P", 0.625, 0.625, 0.1349], ["P", 0.875, 0.875, 0.1349], ["In", 0.0002, 0.001, 0.0874], ["In", 0.2468, 0.2502, 0.087], ["In", 0.0117, 0.4911, 0.0908], ["In", 0.2477, 0.7475, 0.0902], ["In", 0.4967, 0.0071, 0.0898], ["In", 0.742, 0.2593, 0.0865], ["In", 0.5064, 0.4931, 0.0877], ["In", 0.7534, 0.7493, 0.0913], ["P", 0.1235, 0.3759, 0.0377], ["P", 0.3684, 0.1204, 0.0411], ["P", 0.1042, 0.8485, 0.0454], ["P", 0.3748, 0.6214, 0.0454], ["P", 0.6137, 0.3709, 0.0363], ["P", 0.8837, 0.1454, 0.0437], ["P", 0.6398, 0.8922, 0.0484], ["P", 0.8813, 0.6168, 0.0515], ["In", 0.9761, 0.2737, 0.9879], ["In", 0.2583, 0.9525, 0.0117], ["In", 0.9498, 0.7349, 0.9923], ["In", 0.2654, 0.4907, 0.9953], ["In", 0.4563, 0.24, 0.9811], ["In", 0.7598, 0.0193, 0.001], ["In", 0.5128, 0.7593, 0.0135], ["In", 0.7703, 0.4937, 0.0026], ["O", 0.3205, 0.6597, 0.5212], ["Dy", 0.1238, 0.6385, 0.8879], ["O", 0.2621, 0.0979, 0.7939], ["Al", 0.8492, 0.9557, 0.7457], ["O", 0.8015, 0.221, 0.7846], ["Dy", 0.5561, 0.5502, 0.7375], ["O", 0.2224, 0.6853, 0.6536], ["O", 0.5644, 0.0368, 0.6656], ["O", 0.8517, 0.0803, 0.5462], ["O", 0.9455, 0.0618, 0.764], ["O", 0.061, 0.2138, 0.94], ["O", 0.4286, 0.0865, 0.5146], ["O", 0.1323, 0.0171, 0.5525], ["O", 0.7088, 0.9713, 0.7656], ["Dy", 0.6114, 0.9135, 0.6132], ["O", 0.7264, 0.4635, 0.5188], ["Dy", 0.8793, 0.1821, 0.8426], ["Al", 0.863, 0.3922, 0.5208], ["O", 0.8758, 0.89, 0.985], ["O", 0.1599, 0.5096, 0.8336], ["Dy", 0.9195, 0.651, 0.5605], ["Al", 0.6029, 0.3799, 0.5282], ["O", 0.5684, 0.6181, 0.5488], ["O", 0.1861, 0.8202, 0.5953], ["Dy", 0.395, 0.4985, 0.5547], ["O", 0.762, 0.144, 0.7117], ["Dy", 0.3445, 0.408, 0.8984], ["Dy", 0.321, 0.5112, 0.6638], ["Dy", 0.481, 0.7755, 0.5293], ["O", 0.0683, 0.7611, 0.836], ["Dy", 0.6847, 0.7825, 0.772], ["O", 0.4756, 0.9982, 0.8126], ["O", 0.0884, 0.12, 0.4744], ["O", 0.838, 0.9875, 0.855], ["O", 0.8586, 0.3881, 0.9621], ["O", 0.3635, 0.1669, 0.9295], ["Dy", 0.7963, 0.4152, 0.7782], ["Dy", 0.1733, 0.1202, 0.9045], ["Dy", 0.3143, 0.0069, 0.5591], ["O", 0.8795, 0.8274, 0.7746], ["Al", 0.1534, 0.8679, 0.9208], ["O", 0.255, 0.7802, 0.8971], ["O", 0.6261, 0.8874, 0.5465], ["Dy", 0.8913, 0.9154, 0.9195], ["Al", 0.7, 0.6845, 0.9324], ["O", 0.783, 0.6123, 0.6056], ["Al", 0.8733, 0.9526, 0.6448], ["O", 0.615, 0.6438, 0.4674], ["O", 0.7393, 0.8127, 0.9084], ["O", 0.8853, 0.2842, 0.4857], ["O", 0.3881, 0.8512, 0.9815], ["O", 0.6371, 0.0631, 0.4799], ["O", 0.0189, 0.1696, 0.6963], ["O", 0.5789, 0.1124, 0.5796], ["O", 0.1268, 0.6422, 0.4801], ["O", 0.3278, 0.101, 0.6163], ["O", 0.2163, 0.9754, 0.9504], ["Al", 0.836, 0.7061, 0.6448], ["O", 0.9775, 0.7076, 0.627], ["O", 0.7753, 0.0623, 0.6304], ["O", 0.4985, 0.3245, 0.8825], ["Dy", 0.3794, 0.0333, 0.6807], ["O", 0.0479, 0.7672, 0.9376], ["Dy", 0.0926, 0.3395, 0.7133], ["O", 0.453, 0.284, 0.6779], ["O", 0.3829, 0.3917, 0.9645], ["Dy", 0.1451, 0.3983, 0.5934], ["O", 0.5495, 0.487, 0.6691], ["Dy", 0.002, 0.936, 0.8247], ["Dy", 0.5813, 0.5788, 0.8407], ["Dy", 0.4281, 0.1523, 0.8582], ["O", 0.4408, 0.1562, 0.7434], ["O", 0.2945, 0.725, 0.8022], ["Dy", 0.4597, 0.2466, 0.6128], ["Al", 0.5909, 0.3491, 0.6838], ["O", 0.9671, 0.8283, 0.5519], ["O", 0.4897, 0.4296, 0.4995], ["O", 0.1102, 0.6042, 0.5737], ["Al", 0.6257, 0.3051, 0.857], ["O", 0.3019, 0.407, 0.728], ["Dy", 0.4194, 0.9853, 0.933], ["Dy", 0.9425, 0.6726, 0.7453], ["O", 0.7901, 0.0598, 0.939], ["O", 0.9554, 0.5072, 0.5141], ["O", 0.8825, 0.9272, 0.6959], ["Dy", 0.2831, 0.543, 0.7816], ["Dy", 0.1316, 0.0646, 0.7408], ["Al", 0.6869, 0.1214, 0.6677], ["O", 0.1302, 0.8921, 0.7703], ["Dy", 0.7554, 0.2012, 0.5843], ["O", 0.698, 0.5917, 0.7779], ["O", 0.1349, 0.6706, 0.7489], ["O", 0.9149, 0.3421, 0.7304], ["O", 0.9252, 0.36, 0.8414], ["Al", 0.4876, 0.746, 0.6843], ["O", 0.8118, 0.6336, 0.9631], ["Al", 0.8902, 0.1938, 0.7351], ["Dy", 0.384, 0.849, 0.8426], ["O", 0.2234, 0.4501, 0.5331], ["Al", 0.0663, 0.9069, 0.5789], ["O", 0.9462, 0.5312, 0.7863], ["O", 0.695, 0.4221, 0.8379], ["Al", 0.6798, 0.6068, 0.5136], ["Dy", 0.8234, 0.4486, 0.8968], ["Dy", 0.6356, 0.1432, 0.7651], ["Dy", 0.4001, 0.6886, 0.9284], ["Al", 0.3565, 0.2682, 0.7191], ["Dy", 0.8075, 0.9058, 0.5295], ["Al", 0.1754, 0.2051, 0.8167], ["O", 0.3846, 0.8414, 0.663], ["O", 0.2469, 0.1847, 0.6978], ["O", 0.3921, 0.6253, 0.6082], ["O", 0.733, 0.2469, 0.8902], ["O", 0.4861, 0.838, 0.8972], ["Dy", 0.6494, 0.9133, 0.8643], ["Dy", 0.2429, 0.8037, 0.7118], ["Al", 0.572, 0.1112, 0.5259], ["O", 0.5719, 0.0616, 0.8951], ["Dy", 0.604, 0.5795, 0.6143], ["O", 0.3576, 0.9375, 0.7381], ["Dy", 0.0081, 0.1679, 0.5353], ["O", 0.5528, 0.3906, 0.5784], ["Dy", 0.127, 0.1102, 0.6428], ["O", 0.5832, 0.7715, 0.8264], ["O", 0.2435, 0.5579, 0.9357], ["O", 0.8617, 0.8968, 0.4672], ["Al", 0.3306, 0.7666, 0.6175], ["O", 0.0625, 0.1287, 0.8405], ["O", 0.5835, 0.2038, 0.8225], ["O", 0.3819, 0.866, 0.4822], ["O", 0.0992, 0.2264, 0.5904], ["O", 0.6899, 0.577, 0.8961], ["O", 0.8877, 0.3201, 0.5662], ["O", 0.1473, 0.4404, 0.6577], ["O", 0.5706, 0.6834, 0.9604], ["O", 0.4581, 0.5236, 0.7913], ["O", 0.6029, 0.1467, 0.9709], ["O", 0.0633, 0.954, 0.8912], ["O", 0.39, 0.6442, 0.707], ["Al", 0.1851, 0.5915, 0.5259], ["O", 0.3306, 0.3867, 0.6059], ["O", 0.1278, 0.2638, 0.7717], ["O", 0.8323, 0.6626, 0.695], ["Al", 0.6736, 0.1406, 0.9239], ["O", 0.7892, 0.8417, 0.6238], ["O", 0.4251, 0.5698, 0.8799], ["Al", 0.3858, 0.0413, 0.7738], ["O", 0.4098, 0.8588, 0.5824], ["O", 0.6543, 0.2584, 0.6464], ["Al", 0.1538, 0.7592, 0.7934], ["O", 0.5784, 0.7402, 0.7247], ["O", 0.7878, 0.7073, 0.5145], ["O", 0.5771, 0.744, 0.641], ["O", 0.6542, 0.2434, 0.5215], ["Al", 0.1176, 0.6959, 0.617], ["O", 0.9671, 0.5492, 0.8782], ["O", 0.0031, 0.9798, 0.6203], ["O", 0.2587, 0.2574, 0.8579], ["O", 0.1876, 0.9677, 0.684], ["O", 0.6361, 0.3661, 0.7339], ["Al", 0.0095, 0.4817, 0.8316], ["O", 0.3229, 0.0014, 0.8759]]}, "definitions": "The barrier for holes is the channel's valence edge less the insulator's, and that for electrons is the insulator's conduction edge less the channel's. By our own rule, the glass's valence edge passes over one filled level for every 20 anions, which in oxides usually puts it 0.2 to 0.7 eV under the highest, and with nitrogen can put it further. Its conduction edge passes over up to as many empty levels that are spread over fewer than ten atoms.", "run_times": ["r²SCAN and HSE06 on the channel's crystal in our DFT code (8 atoms): 28 s on 16 vCPUs (AMD EPYC).", "melt, quench and vibrations of the glass with PET-MAD, 6 runs (105 atoms): 849 to 992 s each on 4 vCPUs (Intel Xeon).", "r²SCAN relaxation of the glass in our DFT code, 6 runs (105 atoms): 105 to 225 s each on 16 vCPUs (AMD EPYC).", "levels of the glass in our DFT code, once with HSE06 and twice with dielectric-dependent PBE0, 6 runs (105 atoms): 198 to 584 s each on 16 vCPUs (AMD EPYC, Intel Xeon).", "melt and quench of the insulator on the channel with PET-MAD, 10 runs (250 atoms): 512 to 3,224 s each on 16 vCPUs (AMD EPYC, Intel Xeon).", "r²SCAN relaxation of the stack in our DFT code, 10 runs (250 atoms): 255 to 796 s each on 16 vCPUs (AMD EPYC, Intel Xeon)."]}